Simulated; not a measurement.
{"formula": "LaBi3S6", "space_group": "P2_1/m", "property": "band gap under pressure", "method": {"name": "r²SCAN+rVV10, from cells of slightly less and more volume with the shape and atoms relaxed, at 0 K", "program": "dft", "known_error": "In our tests of r²SCAN on nine mostly stiff crystals without moments, the gap's dE/d ln V was on average 1.0 eV from the measured one and its dE/dP 7 meV per GPa, though a soft crystal's error per GPa can be many times that."}, "notes": ["The slopes leave out spin–orbit coupling, which can change them.", "The remaining notes are on the crystal's structure and ground state.", "Without spin–orbit coupling, the gap in r²SCAN+rVV10 of a compound of Pb, Bi or Po can be far wider than the real one, as it is in PbTe and Bi₂Te₃.", "With spin–orbit coupling a gap in r²SCAN+rVV10 is usually too narrow, so it needn't be nearer the real one than the gap without."], "caution": "Some of these results are doubtful; see the notes after them.", "values": {"gap_slope_with_pressure_meV_per_GPa": 14.5, "gap_slope_with_log_volume_eV": -0.67, "least_direct_gap_slope_with_log_volume_eV": -1.04, "hydrostatic_bulk_modulus_GPa": 46.2}, "structure": {"cell": {"a": 11.668, "b": 4.03, "c": 11.524, "beta": 106.64}, "sites": [["La", "2e", 0.1902, 0.25, 0.0418], ["Bi", "2e", 0.3346, 0.25, 0.4365], ["Bi", "2e", 0.5932, 0.25, 0.1546], ["Bi", "2e", 0.9818, 0.25, 0.6888], ["S", "2e", 0.1168, 0.25, 0.4721], ["S", "2e", 0.2521, 0.25, 0.8032], ["S", "2e", 0.5823, 0.25, 0.4063], ["S", "2e", 0.6097, 0.25, 0.9276], ["S", "2e", 0.7804, 0.25, 0.7535], ["S", "2e", 0.9628, 0.25, 0.1131]], "relaxed_in": "r²SCAN+rVV10", "starting_structure": "a calculated one from the Open Quantum Materials Database"}, "ground_state": {"method": "r²SCAN+rVV10", "program": "dft", "energy_above_hull_meV_per_atom": 3, "band_gap_eV": 1.64, "band_gap_with_spin_orbit_eV": 0.99, "magnetic_order": "none"}, "notes_on_the_results": {"notes": ["With 2% less and more volume (steps of 0.02 in ln V), and the shape and atoms relaxed, the pressure changes by +1.01 and −0.83 GPa, which is a bulk modulus of 46.2 GPa. Each 1% of volume changes a by 0.25%, b by 0.22% and c by 0.49%, and the angles too.", "The r²SCAN+rVV10 gap changes by +11 meV when squeezed and by −16 meV when stretched, so dE/d ln V is −0.67 eV and dE/dP is 14.5 meV per GPa.", "The least direct gap changes by +20 meV when squeezed and by −22 meV when stretched, so its dE/d ln V is −1.04 eV and its dE/dP is 22.6 meV per GPa.", "A slope of under 1 eV in the volume is within the method's error, so even its sign is unsure."]}, "run_times": {"this_property": ["r²SCAN+rVV10 relaxation in a fixed cell, 9 runs (20 atoms, 84 k-points): from 19 s (3 steps) to 56 s (7 steps) on 16 vCPUs (AMD EPYC), summing to 5.8 min.", "r²SCAN+rVV10 single point with band energies, 3 runs (20 atoms, 18 k-points): from 9 s (bands at 34 k-points) to 12 s (bands at 33 k-points) on 16 vCPUs (AMD EPYC), summing to 33 s.", "Together these used 1.7 vCPU-hours."]}}